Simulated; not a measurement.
{"material": "amorphous SiO₂/largely crystalline HfO₂ with an oxide layer of 75% La and 25% Tl", "family": "dipole layers between amorphous silica and largely crystalline hafnia", "design": {"dopant": "Tl", "codopant": "La", "share": 75}, "added_cations_1e14_per_cm2": {"La": 5.44, "Tl": 1.81}, "method": "Learned potentials made this structure. NEP89 quenched the two films, and PET-MAD relaxed them, and then, with every mass set to 25 u, melted the middle of the stack at 5000 K, held it at 3200 K for 4.5 ps, cooled it to 1400 K in 9 ps and then to 100 K, and relaxed it. r²SCAN at 500 eV (PAW, Γ point, dipole correction) then relaxed it for up to 12 steps, towards 0.12 eV/Å. Atoms tagged 0 stayed where the potentials put them, and those tagged 2 moved as one body. The undoped stacks' and crystalline oxides' values were calculated beforehand in the DFT code, with the same PAW files. A threshold shift is the vacuum step of a blank, which is the same stack with a layer of HfO₂, less this stack's.", "check_against_measurements": "This method missed its check: for six elements, differences between mean shifts were 0.32 V off, where 0.25 was allowed and predicting no change gives 0.44. That supports a large change's direction, and not its size. The other quantities are unchecked. No measured shift was compared for Tl.", "limits": "There is no silicon channel, gate metal or fixed charge, and the layer was put at the interface by hand. The potentials have no explicit long-range electrostatics. PET-MAD's energies favour large dipoles more than r²SCAN's do, so it probably exaggerates differences between layers. The slab's free faces can set its gap. The melt's height is fixed by an assumed volume for each oxide, which the added thickness mostly repeats.", "note": "This is one small glass. Its step scatters from glass to glass by 0.6 to 1.2 V, depending on the layer, so only the mean of many is a prediction. A state's shares are as the DFT code divides it among the atoms, and another division would give other shares.", "zero_of_the_shifts": "The blank only adds HfO₂ to HfO₂, which should shift nothing, yet its vacuum step lies 0.26 ± 0.05 V from that of the stack with no layer, for an unknown cause. So the zero of these shifts is unsure by about that much, and those from the blank were mostly more negative than the measured ones.", "threshold_shift_of_all_cells_V": {"mean": -0.825, "standard_error": 0.069, "cells": 127, "mean_from_the_stack_with_no_layer": -0.556}, "r2SCAN": {"vacuum_step_hafnia_less_silica_eV": -1.982, "slab_gap_eV": 3.407, "highest_filled_state_shares": {"O": 0.73, "Si": 0.03, "Hf": 0.0, "La": 0.02, "Tl": 0.22}, "lowest_empty_state_shares": {"O": 0.4, "Si": 0.0, "Hf": 0.56, "La": 0.03, "Tl": 0.0}, "threshold_shift_V": 0.412, "largest_force_left_eV_per_angstrom": 0.092, "dopants": {"La": {"effective_coordination_number": 4.75, "oxygen_bond_angstrom": 2.401, "share_of_its_oxygens_on_Si": 0.33, "share_of_its_oxygens_on_Hf": 0.71}, "Tl": {"effective_coordination_number": 3.51, "oxygen_bond_angstrom": 2.561, "share_of_its_oxygens_on_Si": 0.67, "share_of_its_oxygens_on_Hf": 0.33}}, "Si_O_Si_bridges": 43, "oxygens_on_one_Si": 10, "O_O_bonds": 0}, "structure_from_the_learned_potentials": {"cell_angstrom": [10.5, 10.5, 30.0], "elements": "O Si Si O O Si Si O O Si O O O O O O Si Si O O O O O Si O O O O O Si O O Si Si Si O O O O O Si O Si O O Si O Si O O O O O O Si Si Si O Si O Si O O O O O Si Si Si O O O O O O O Hf O O Hf Hf O Hf O Hf O O Hf O O O Hf O O Hf O Hf O O Hf O O O O Hf O O O Hf Hf O O O Hf O Hf O Hf O O O Hf O Hf O Hf O O O Hf O O Hf O O Hf O Hf O O O Hf O O O La O O O La La Tl La O La O O O La O O Tl", "tags": "011101101001001000001100111100000101100011010011010001100011010011011000122121121211212112122221111211222212211222212111211221121211122122112122111111111111111111", "positions_angstrom": [[3.617, 1.126, 7.616], [0.182, 1.523, 11.717], [0.114, 8.782, 12.354], [7.869, 0.812, 10.305], [2.63, 7.328, 5.79], [6.925, 5.956, 11.924], [3.838, 1.193, 11.344], [6.095, 4.151, 6.026], [6.444, 6.323, 13.394], [1.507, 3.139, 6.412], [9.418, 0.23, 6.243], [9.942, 5.134, 11.179], [2.141, 4.634, 6.173], [0.182, 6.115, 6.235], [6.246, 2.896, 10.359], [10.441, 2.784, 6.08], [6.279, 2.517, 6.217], [1.749, 6.162, 6.566], [7.219, 9.412, 7.095], [8.988, 1.961, 8.166], [3.049, 10.381, 11.929], [9.792, 8.431, 13.679], [2.459, 2.173, 5.516], [8.832, 9.543, 7.196], [6.85, 1.373, 12.625], [2.128, 8.453, 10.199], [2.761, 9.786, 17.143], [9.641, 4.578, 13.813], [9.32, 8.074, 6.8], [2.61, 7.685, 8.885], [4.846, 8.746, 6.556], [6.202, 2.205, 7.816], [6.778, 5.261, 7.017], [2.573, 8.194, 17.44], [9.443, 6.507, 7.171], [0.011, 1.349, 10.122], [5.216, 0.597, 10.702], [1.699, 2.822, 8.007], [9.465, 6.393, 8.803], [7.808, 2.2, 5.765], [9.199, 4.157, 12.324], [5.699, 6.076, 10.857], [3.26, 8.761, 6.333], [7.595, 4.456, 12.132], [5.09, 1.649, 5.5], [9.194, 1.832, 6.541], [2.878, 1.691, 10.116], [2.889, 8.829, 11.578], [9.324, 9.931, 8.695], [8.004, 6.852, 11.097], [3.969, 6.852, 9.199], [2.619, 8.9, 7.81], [6.53, 4.688, 8.517], [10.383, 10.432, 12.213], [6.571, 1.445, 11.065], [3.077, 2.262, 8.643], [6.088, 8.315, 7.462], [6.265, 6.781, 6.972], [9.455, 6.555, 10.456], [1.419, 2.149, 12.44], [3.602, 1.123, 5.985], [4.092, 2.307, 12.455], [8.343, 5.433, 6.672], [1.749, 6.509, 8.173], [10.265, 7.855, 11.042], [7.7, 10.361, 15.973], [5.746, 3.326, 8.894], [9.158, 0.898, 9.357], [5.12, 7.415, 10.168], [5.972, 8.356, 9.095], [3.092, 10.142, 5.483], [4.138, 3.494, 8.743], [8.997, 8.477, 17.504], [0.227, 7.883, 22.494], [0.276, 9.634, 24.449], [7.46, 2.623, 15.282], [1.642, 9.632, 22.974], [7.129, 0.642, 18.899], [6.294, 4.163, 18.802], [6.891, 2.626, 22.992], [3.404, 0.996, 18.088], [5.48, 0.88, 22.504], [2.713, 4.348, 17.082], [4.274, 2.181, 19.731], [9.482, 4.377, 24.084], [9.093, 4.928, 19.294], [8.335, 9.63, 24.514], [8.063, 3.229, 19.368], [9.7, 9.97, 19.744], [8.002, 4.376, 22.706], [1.603, 4.607, 15.444], [6.891, 6.127, 22.992], [3.078, 9.63, 24.508], [8.336, 6.13, 24.514], [1.642, 2.632, 22.971], [6.646, 9.512, 20.872], [0.358, 8.033, 20.321], [2.718, 2.46, 16.889], [8.589, 2.474, 17.669], [6.894, 9.628, 22.988], [1.526, 9.654, 20.929], [4.296, 10.144, 19.521], [5.521, 2.626, 24.465], [5.475, 4.375, 22.506], [1.641, 6.132, 22.974], [2.757, 7.883, 22.69], [10.268, 1.136, 15.386], [8.005, 7.878, 22.701], [9.481, 7.879, 24.084], [4.949, 4.062, 20.306], [5.061, 1.235, 17.02], [5.476, 7.871, 22.505], [8.335, 2.626, 24.517], [9.483, 0.879, 24.083], [5.522, 6.124, 24.465], [5.411, 5.959, 18.008], [0.225, 4.381, 22.492], [5.694, 0.807, 20.332], [9.661, 2.556, 20.343], [4.533, 5.082, 16.356], [0.278, 2.632, 24.45], [6.991, 1.393, 16.826], [6.651, 2.667, 20.866], [4.224, 4.38, 24.086], [5.52, 9.628, 24.455], [0.497, 4.298, 20.152], [1.24, 6.168, 20.798], [2.759, 0.88, 22.688], [1.601, 2.706, 20.868], [4.224, 7.879, 24.086], [5.382, 6.061, 20.358], [6.676, 7.596, 18.568], [0.485, 0.954, 20.345], [2.755, 4.384, 22.69], [0.277, 6.13, 24.45], [7.881, 9.116, 19.192], [0.23, 0.886, 22.492], [4.225, 0.879, 24.085], [1.296, 0.944, 18.572], [1.812, 7.644, 16.146], [8.008, 0.878, 22.697], [8.614, 6.512, 17.864], [3.078, 2.631, 24.501], [3.078, 6.133, 24.505], [1.453, 8.102, 18.663], [4.289, 8.037, 20.402], [3.916, 7.455, 17.982], [9.755, 5.829, 16.447], [7.077, 5.733, 16.805], [0.52, 6.513, 14.658], [0.135, 10.063, 16.955], [2.694, 4.193, 12.127], [6.348, 4.611, 14.867], [1.056, 4.274, 18.3], [10.084, 3.391, 15.977], [3.739, 4.796, 18.881], [1.728, 8.379, 12.669], [9.016, 7.477, 19.878], [8.423, 0.486, 13.928], [9.406, 2.522, 12.15], [4.381, 8.203, 11.418], [2.733, 1.153, 14.375]]}, "structure_after_r2SCAN": {"cell_angstrom": [10.5, 10.5, 30.0], "elements": "O Si Si O O Si Si O O Si O O O O O O Si Si O O O O O Si O O O O O Si O O Si Si Si O O O O O Si O Si O O Si O Si O O O O O O Si Si Si O Si O Si O O O O O Si Si Si O O O O O O O Hf O O Hf Hf O Hf O Hf O O Hf O O O Hf O O Hf O Hf O O Hf O O O O Hf O O O Hf Hf O O O Hf O Hf O Hf O O O Hf O Hf O Hf O O O Hf O O Hf O O Hf O Hf O O O Hf O O O La O O O La La Tl La O La O O O La O O Tl", "tags": "011101101001001000001100111100000101100011010011010001100011010011011000122121121211212112122221111211222212211222212111211221121211122122112122111111111111111111", "positions_angstrom": [[3.617, 1.126, 7.616], [0.208, 1.483, 11.698], [0.165, 8.742, 12.344], [7.888, 0.814, 10.306], [2.63, 7.328, 5.79], [6.958, 5.937, 11.9], [3.849, 1.181, 11.335], [6.095, 4.151, 6.026], [6.508, 6.307, 13.377], [1.507, 3.139, 6.412], [9.418, 0.23, 6.243], [9.963, 5.071, 11.135], [2.141, 4.634, 6.173], [0.182, 6.115, 6.235], [6.245, 2.883, 10.358], [10.441, 2.784, 6.08], [6.279, 2.517, 6.217], [1.749, 6.162, 6.566], [7.219, 9.412, 7.095], [8.988, 1.961, 8.166], [3.075, 10.36, 11.917], [9.841, 8.401, 13.669], [2.459, 2.173, 5.516], [8.832, 9.543, 7.196], [6.858, 1.331, 12.613], [2.151, 8.459, 10.203], [2.798, 9.67, 17.103], [9.643, 4.534, 13.768], [9.32, 8.074, 6.8], [2.61, 7.685, 8.885], [4.846, 8.746, 6.556], [6.202, 2.205, 7.816], [6.778, 5.261, 7.017], [2.611, 8.079, 17.39], [9.443, 6.507, 7.171], [0.037, 1.329, 10.104], [5.225, 0.584, 10.684], [1.699, 2.822, 8.007], [9.465, 6.393, 8.803], [7.808, 2.2, 5.765], [9.209, 4.11, 12.276], [5.738, 6.068, 10.836], [3.26, 8.761, 6.333], [7.611, 4.426, 12.086], [5.09, 1.649, 5.5], [9.194, 1.832, 6.541], [2.886, 1.683, 10.114], [2.923, 8.808, 11.577], [9.324, 9.931, 8.695], [8.056, 6.835, 11.112], [3.969, 6.852, 9.199], [2.619, 8.9, 7.81], [6.53, 4.688, 8.517], [10.416, 10.38, 12.171], [6.578, 1.43, 11.053], [3.077, 2.262, 8.643], [6.088, 8.315, 7.462], [6.265, 6.781, 6.972], [9.492, 6.516, 10.446], [1.437, 2.09, 12.447], [3.602, 1.123, 5.985], [4.111, 2.28, 12.458], [8.343, 5.433, 6.672], [1.749, 6.509, 8.173], [10.332, 7.784, 11.052], [7.817, 10.252, 15.963], [5.746, 3.326, 8.894], [9.17, 0.898, 9.352], [5.135, 7.4, 10.158], [5.972, 8.356, 9.095], [3.092, 10.142, 5.483], [4.138, 3.494, 8.743], [9.033, 8.336, 17.459], [0.21, 7.767, 22.445], [0.259, 9.518, 24.4], [7.512, 2.503, 15.232], [1.625, 9.516, 22.925], [7.174, 0.539, 18.852], [6.346, 4.062, 18.765], [6.874, 2.51, 22.943], [3.458, 0.883, 18.025], [5.462, 0.764, 22.455], [2.751, 4.237, 17.007], [4.321, 2.059, 19.646], [9.465, 4.261, 24.035], [9.138, 4.798, 19.251], [8.317, 9.514, 24.465], [8.101, 3.101, 19.327], [9.742, 9.86, 19.641], [7.985, 4.26, 22.657], [1.638, 4.494, 15.37], [6.874, 6.011, 22.943], [3.06, 9.514, 24.459], [8.319, 6.014, 24.465], [1.624, 2.516, 22.922], [6.682, 9.404, 20.822], [0.384, 7.913, 20.268], [2.815, 2.355, 16.809], [8.636, 2.369, 17.624], [6.877, 9.512, 22.939], [1.538, 9.534, 20.881], [4.333, 10.024, 19.481], [5.504, 2.51, 24.416], [5.458, 4.259, 22.457], [1.623, 6.016, 22.925], [2.74, 7.767, 22.641], [10.328, 1.025, 15.313], [7.988, 7.762, 22.652], [9.464, 7.763, 24.035], [4.976, 3.945, 20.235], [5.123, 1.062, 16.962], [5.459, 7.755, 22.456], [8.318, 2.51, 24.468], [9.466, 0.763, 24.034], [5.504, 6.008, 24.416], [5.459, 5.844, 17.94], [0.208, 4.265, 22.444], [5.737, 0.686, 20.28], [9.694, 2.426, 20.292], [4.574, 4.978, 16.284], [0.261, 2.516, 24.401], [7.05, 1.274, 16.779], [6.67, 2.547, 20.82], [4.207, 4.264, 24.037], [5.503, 9.512, 24.406], [0.526, 4.173, 20.084], [1.252, 6.048, 20.748], [2.742, 0.764, 22.639], [1.629, 2.589, 20.822], [4.207, 7.763, 24.037], [5.392, 5.946, 20.304], [6.712, 7.466, 18.508], [0.524, 0.833, 20.277], [2.738, 4.268, 22.641], [0.26, 6.014, 24.402], [7.912, 8.991, 19.126], [0.213, 0.77, 22.443], [4.208, 0.763, 24.036], [1.346, 0.85, 18.512], [1.842, 7.541, 16.098], [7.99, 0.762, 22.648], [8.654, 6.377, 17.815], [3.061, 2.515, 24.452], [3.061, 6.017, 24.456], [1.524, 7.964, 18.636], [4.258, 7.912, 20.337], [3.961, 7.341, 17.911], [9.822, 5.724, 16.42], [7.125, 5.59, 16.743], [0.552, 6.428, 14.607], [0.149, 9.958, 16.899], [2.675, 4.133, 12.297], [6.37, 4.52, 14.783], [1.105, 4.129, 18.243], [10.107, 3.273, 15.897], [3.787, 4.682, 18.802], [1.773, 8.35, 12.677], [9.04, 7.369, 19.833], [8.445, 0.377, 13.871], [9.429, 2.483, 12.121], [4.409, 8.176, 11.423], [2.776, 0.977, 14.385]]}, "run_times": ["melt and quench of 2 cells with the learned potential PET-MAD, 64 runs (162 atoms): 4,202 to 8,250 s each on 4 vCPUs (AMD EPYC).", "r²SCAN relaxation, 127 runs (162 atoms): 141 to 1,299 s each on 16 vCPUs (AMD EPYC, Intel Xeon).", "HSE06 single point, 4 runs (162 atoms): 503 to 770 s each on 16 vCPUs (AMD EPYC, Intel Xeon)."]}